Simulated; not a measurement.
{"formula": "ZnGeP", "space_group": "C2/m", "property": "refractive index and optical absorption", "method": {"name": "r²SCAN by independent particles, moved to HSE06's gap, without excitons, local fields, phonons or spin–orbit coupling", "program": "dft", "known_error": "In our tests on 54 crystals with direct gaps over 1.2 eV, it missed the refractive index measured below the gap by 3% on average, while Abbe numbers were about a quarter too high, and absorption near the edge was often only half the measured."}, "notes": ["Local fields, which are strong in a molecule or a molecular ion, would lower the index most along its bonds, and can halve the birefringence.", "Coordinates of k are in the reciprocal axes of the conventional cell."], "caution": "Some of these results are doubtful; see the notes after them.", "values": {"refractive_index_at_long_wavelengths": 3.8, "electronic_permittivity": 14.5, "refractive_index_at_589_nm": 4.21, "refractive_index_at_589_nm_by_polarisation": {"along b": 3.78, "at 13° from c": 3.94, "at 18° from a": 4.89}, "birefringence_at_long_wavelengths": 0.238, "birefringence_at_589_nm": 1.109, "abbe_number": null, "onset_of_direct_absorption_at_1_per_μm_eV": 0.9, "onset_above_band_gap_eV": 0.44, "onset_of_direct_absorption_at_10_per_μm_eV": 1.81, "direct_absorption_at_589_nm_per_μm": 13, "efficiency_of_an_ideal_solar_cell_0.5_μm_thick_by_direct_absorption_percent": 9.9}, "structure": {"cell": {"a": 11.134, "b": 4.021, "c": 6.111, "beta": 121.22}, "sites": [["Zn", "4i", 0.0619, 0, 0.3746], ["Ge", "4i", 0.2219, 0, 0.8625], ["P", "4i", 0.4134, 0, 0.7978]], "relaxed_in": "r²SCAN", "starting_structure": "a calculated one from the Alexandria database"}, "ground_state": {"method": "r²SCAN", "program": "dft", "energy_above_hull_meV_per_atom": 72, "magnetic_order": "none"}, "notes_on_the_results": {"notes": ["Every transition is moved up by 0.30 eV, which makes the least direct gap 0.75 eV, as in HSE06. The band gap in HSE06 is 0.46 eV, and without phonons nothing is absorbed between the two.", "The transition across r²SCAN's least direct gap, at the zone-boundary point k = (0, 0, 0.5), is allowed: its Kane energy 2|p|²/m is 2.11 eV, as a mean over polarisations.", "Some polarisation reaches 1 per μm at 0.77 eV, and at 1.52 eV all of them do, a spread of 0.75 eV. The first polarisation lies at 11° from c and the last at 3° from a, 73° apart.", "Up to 8 eV, the mean ε₂, smoothed by 0.1 eV, has a peak of 22 at 3.2 eV.", "Light of 589 nm lies above the direct gap, so the index there is the real part of a complex one, which we haven't tested and which can change fast with the wavelength. The mean index rises by 0.6020 from 656 to 486 nm, for an Abbe number of 5.3, which doesn't count, since the crystal absorbs at or near those wavelengths.", "Sunlight (AM1.5G) offers 66.8 mA/cm² above the band gap of 0.46 eV, of which a film 500 nm thick on a mirror, with no reflection at its front, absorbs 53.6 by direct transitions. With only the radiative loss of a perfect absorber with that gap, a film's efficiency would be 9.9%.", "The onsets share the error of HSE06's gap. In our tests on 27 semiconductors to which it gave under 1 eV, HSE06 missed the measured gap by 0.2 eV on average.", "The remaining notes are on the crystal's structure and ground state.", "In r²SCAN, a gap as narrow as this crystal's is often half the real one, or less."]}, "run_times": {"this_property": ["HSE06 single point with band energies, 2 runs (6 atoms, 135 k-points): 14 s (bands at 5 k-points) and 15 s (bands at 8 k-points) on 16 vCPUs (AMD EPYC).", "r²SCAN single point with independent-particle optics (6 atoms, 576 k-points, 55 bands, k·p interpolation between the k-points): 51 s on 4 vCPUs (AMD EPYC).", "r²SCAN single point with independent-particle optics (6 atoms, 576 k-points, 1 k-point for the optics, 8 empty bands): 24 s on 4 vCPUs (AMD EPYC).", "Together these used 13 vCPU-minutes."]}}